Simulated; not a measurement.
{"formula": "C8H11N3O3S", "space_group": "P-1", "property": "Bader charges", "method": {"name": "r²SCAN+rVV10, with Bader's analysis of the density", "program": "our DFT code", "known_error": "In our tests on over 100 crystals, our DFT code's and VASP's mean charges of an element differed by 0.01 e in the median, and by about 0.3 e at most, in perchlorates, where our DFT code's match a calculation with all the electrons."}, "notes": ["Sites are numbered by element in the order of the structure's list, and are given only where an element's atoms differ by 0.05 e or more.", "A Bader charge is not an oxidation state: in a salt it's usually smaller, and in an alloy it also counts how the atoms share the space.", "Our own script averages the atoms' charges, and gives any maximum of the density on a bond between two like atoms of a non-metal or metalloid to those atoms.", "The remaining notes are on the crystal's structure and ground state.", "In a crystal of molecules, the gap in r²SCAN+rVV10 was typically 35 to 45% narrower than by G₀W₀ in our tests."], "caution": "The crystal's structure or ground state is in some doubt; see the notes after the results.", "structure": {"cell": {"a": 7.654, "b": 7.914, "c": 9.082, "alpha": 77.35, "beta": 96.24, "gamma": 111.14}, "sites": [["C", "2i", -0.0053, -0.0088, 0.2065], ["C", "2i", 0.0721, 0.7318, 0.1867], ["C", "2i", 0.131, 0.9089, 0.2189], ["C", "2i", 0.1871, 0.1015, 0.8389], ["C", "2i", 0.2281, 0.2744, 0.8734], ["C", "2i", 0.2723, 0.0911, 0.4757], ["C", "2i", 0.3333, 0.0251, 0.2351], ["C", "2i", 0.4291, 0.7388, 0.6505], ["H", "2i", 0.0341, 0.1299, 0.2279], ["H", "2i", 0.1547, -0.0386, 0.4849], ["H", "2i", 0.2107, 0.5591, 0.9639], ["H", "2i", 0.2207, 0.2061, 0.4614], ["H", "2i", 0.2957, 0.0411, 0.851], ["H", "2i", 0.3408, 0.7497, 0.7312], ["H", "2i", 0.3668, 0.3501, 0.9142], ["H", "2i", 0.3583, 0.0895, 0.5795], ["H", "2i", 0.3861, 0.7659, -0.0078], ["H", "2i", 0.3639, 0.7501, 0.5379], ["H", "2i", 0.4468, 0.6041, 0.6806], ["O", "2i", 0.1058, 0.4091, 0.2376], ["O", "2i", 0.3778, 0.6719, 0.3035], ["O", "2i", 0.4379, 0.043, 0.1333], ["N", "2i", 0.1012, 0.3566, 0.8592], ["N", "2i", 0.3026, 0.6344, 0.0373], ["N", "2i", 0.3883, 0.1152, 0.3506], ["S", "2i", 0.2242, 0.6002, 0.202]], "relaxed_in": "r²SCAN+rVV10", "starting_structure": "a measured one from the Crystallography Open Database"}, "values": {"mean_charges_e": {"C": 0.39, "H": 0.16, "O": -1.34, "N": -1.37, "S": 3.27}, "charges_of_unlike_sites_e": {"C1": -0.04, "C2": 0.46, "C3": -0.01, "C4": -0.01, "C5": 0.55, "C6": 0.33, "C7": 1.54, "C8": 0.32, "H1": 0.14, "H2": 0.04, "H3": 0.5, "H4": 0.06, "H5": 0.13, "H6": 0.06, "H7": 0.1, "H8": 0.07, "H9": 0.51, "H10": 0.07, "H11": 0.05, "O1": -1.39, "O2": -1.39, "O3": -1.24, "N1": -1.31, "N2": -1.51, "N3": -1.28}, "mean_basin_volumes_Å3": {"C": 9.2, "H": 5.5, "O": 17.5, "N": 14.4, "S": 5.5}}, "ground_state": {"method": "r²SCAN+rVV10", "program": "our DFT code", "energy_above_hull_meV_per_atom": 235, "magnetic_order": "none"}, "notes_on_the_results": {"notes": ["The basins leave out 6% of the cell, where the density is under 0.001 electrons per bohr³.", "The remaining notes are on the crystal's structure and ground state.", "The crystal's relaxation moved far from the starting structure.", "Its volume ends 10% smaller than in the measured structure from which it began. The calculation leaves out thermal and zero-point expansion."]}, "run_times": {"this_property": ["Our DFT code, r²SCAN+rVV10 single point with Bader charges (52 atoms, 80 k-points): 44 s on 16 vCPUs (Intel Xeon)."]}}